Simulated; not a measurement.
{"formula": "Fe3Si", "space_group": "Fm-3m", "property": "the elastic constants, and the bulk, shear and Young's moduli", "method": {"name": "small strains, starting from the crystal as relaxed in rev-vdW-DF2", "program": "VASP 6.6.1", "run_in": "rev-vdW-DF2", "as_run": ["VASP strained the relaxed crystal, in rev-vdW-DF2."], "in_general": "The cell is strained slightly along each independent direction, its atoms are relaxed, and the elastic constants are read from the stresses, in the ground state's own method and magnetic order. The moduli are Hill's means for a dense polycrystal at 0 K. They say how a perfect crystal gives at first, and nothing of when it yields or breaks. Our DFT code, VASP or ABINIT gives the forces and stresses, and our own scripts fit the constants to them. Outside our DFT code they also relax the atoms, and they correct VASP's stress for its cutoff."}, "notes": ["VASP strained the relaxed crystal, in rev-vdW-DF2."], "values": {"bulk_modulus_in_GPa": 226, "shear_modulus_in_GPa": 102, "Young's_modulus_in_GPa": 266}, "structure": {"cell": {"a": 5.571}, "sites": [["Fe", "4a", 0, 0, 0], ["Fe", "8c", 0.25, 0.25, 0.25], ["Si", "4b", 0.5, 0.5, 0.5]], "relaxed_in": "rev-vdW-DF2", "starting_structure": "a measured one from the Crystallography Open Database"}, "notes_on_the_results": {"notes": ["Elastic constants in GPa (atoms relaxed under strains of about 2%): C₁₁ = 303, C₁₂ = 187, C₄₄ = 149.", "A polycrystal, by Hill's mean: bulk modulus 226 GPa, shear modulus 102 GPa, Young's modulus 266 GPa, Poisson's ratio 0.30."]}, "run_times": {"this_calculation": ["The learned potential PET-OMat, finite-difference Hessian to precondition DFT's relaxation, 3 runs (4 atoms): 1 to 10 s each on 4 vCPUs (AMD EPYC), summing to 21 s.", "VASP, rev-vdW-DF2 relaxation in a fixed cell for the elastic constants, 3 runs (4 atoms, 19×19×19 k-mesh, spin-polarised): from 1.8 min (1 step) to 17 min (3 steps) on 16 vCPUs (AMD EPYC), summing to 30 min.", "Together these used 7.9 vCPU-hours."]}}